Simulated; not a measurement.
{"material": "amorphous SiO₂/largely crystalline HfO₂ with an oxide layer of 75% Tl and 25% La", "family": "dipole layers between amorphous silica and largely crystalline hafnia", "design": {"dopant": "Tl", "codopant": "La", "share": 25}, "added_cations_1e14_per_cm2": {"La": 1.81, "Tl": 5.44}, "method": "Learned potentials made this structure. NEP89 quenched the two films, and PET-MAD relaxed them, and then, with every mass set to 25 u, melted the middle of the stack at 5000 K, held it at 3200 K for 4.5 ps, cooled it to 1400 K in 9 ps and then to 100 K, and relaxed it. r²SCAN at 500 eV (PAW, Γ point, dipole correction) then relaxed it for up to 12 steps, towards 0.12 eV/Å. Atoms tagged 0 stayed where the potentials put them, and those tagged 2 moved as one body. The undoped stacks' and crystalline oxides' values were calculated beforehand in the DFT code, with the same PAW files. A threshold shift is the vacuum step of a blank, which is the same stack with a layer of HfO₂, less this stack's.", "check_against_measurements": "This method missed its check: for six elements, differences between mean shifts were 0.32 V off, where 0.25 was allowed and predicting no change gives 0.44. That supports a large change's direction, and not its size. The other quantities are unchecked. No measured shift was compared for Tl.", "limits": "There is no silicon channel, gate metal or fixed charge, and the layer was put at the interface by hand. The potentials have no explicit long-range electrostatics. PET-MAD's energies favour large dipoles more than r²SCAN's do, so it probably exaggerates differences between layers. The slab's free faces can set its gap. The melt's height is fixed by an assumed volume for each oxide, which the added thickness mostly repeats.", "note": "This is one small glass. Its step scatters from glass to glass by 0.6 to 1.2 V, depending on the layer, so only the mean of many is a prediction. A state's shares are as the DFT code divides it among the atoms, and another division would give other shares.", "zero_of_the_shifts": "The blank only adds HfO₂ to HfO₂, which should shift nothing, yet its vacuum step lies 0.26 ± 0.05 V from that of the stack with no layer, for an unknown cause. So the zero of these shifts is unsure by about that much, and those from the blank were mostly more negative than the measured ones.", "threshold_shift_of_all_cells_V": {"mean": -1.09, "standard_error": 0.087, "cells": 125, "mean_from_the_stack_with_no_layer": -0.82}, "r2SCAN": {"vacuum_step_hafnia_less_silica_eV": -0.146, "slab_gap_eV": 2.986, "highest_filled_state_shares": {"O": 0.6, "Si": 0.01, "Hf": 0.03, "Tl": 0.35, "La": 0.0}, "lowest_empty_state_shares": {"O": 0.38, "Si": 0.01, "Hf": 0.07, "Tl": 0.53, "La": 0.01}, "threshold_shift_V": -0.621, "largest_force_left_eV_per_angstrom": 0.098, "dopants": {"La": {"effective_coordination_number": 6.29, "oxygen_bond_angstrom": 2.467, "share_of_its_oxygens_on_Si": 0.08, "share_of_its_oxygens_on_Hf": 0.92}, "Tl": {"effective_coordination_number": 3.08, "oxygen_bond_angstrom": 2.575, "share_of_its_oxygens_on_Si": 0.21, "share_of_its_oxygens_on_Hf": 0.79}}, "Si_O_Si_bridges": 47, "oxygens_on_one_Si": 2, "O_O_bonds": 0}, "structure_from_the_learned_potentials": {"cell_angstrom": [10.5, 10.5, 29.0], "elements": "O Si Si O O Si Si O O Si O O O O O O Si Si O O O O O Si O O O O O Si O O Si Si Si O O O O O Si O Si O O Si O Si O O O O O O Si Si Si O Si O Si O O O O O Si Si Si O O O O O Hf O O O O O Hf O Hf O Hf O O O O Hf O O O O O Hf O Hf Hf O Hf O O Hf Hf O O O O Hf O O Hf O O Hf Hf O Hf Hf O Hf Hf O O O Hf O O O O Hf O Hf O O Hf Hf O O O O O O Tl Tl La Tl La Tl O Tl O O O O Tl O", "tags": "10001001011011011111001100001111101001110010110010011001110010110010011122221221212122121122222112222121121211221221121211111121211221122211111111111111111111", "positions_angstrom": [[9.111, 5.132, 11.48], [0.858, 0.258, 6.428], [0.683, 7.931, 6.081], [0.767, 7.976, 7.711], [4.197, 2.225, 11.704], [5.648, 7.048, 6.335], [1.409, 3.101, 6.494], [4.116, 6.282, 12.24], [6.904, 7.275, 5.283], [2.594, 1.878, 11.991], [10.497, 9.488, 11.965], [8.52, 2.298, 7.956], [3.905, 1.665, 9.217], [5.18, 0.058, 11.176], [2.857, 6.079, 7.8], [2.316, 0.259, 12.173], [2.479, 6.452, 12.005], [4.987, 1.492, 10.44], [8.794, 7.614, 11.108], [1.888, 9.084, 10.087], [10.346, 3.455, 6.235], [1.143, 9.414, 5.547], [2.187, 2.738, 13.288], [9.267, 9.146, 10.939], [4.306, 6.373, 5.679], [8.108, 4.556, 6.735], [7.948, 8.412, 7.368], [8.141, 2.042, 5.483], [7.901, 9.964, 11.33], [7.724, 2.644, 9.353], [7.577, 3.259, 12.775], [2.15, 6.233, 10.424], [5.298, 6.762, 11.201], [8.178, 8.204, 5.747], [6.381, 9.528, 10.92], [1.36, 10.481, 7.951], [1.685, 6.778, 5.553], [1.836, 2.394, 10.639], [6.416, 9.236, 9.352], [2.131, 8.007, 12.43], [8.206, 0.493, 6.037], [6.148, 6.028, 7.483], [8.887, 3.577, 11.968], [6.993, 0.261, 7.131], [1.708, 5.346, 12.877], [1.609, 9.37, 11.676], [1.627, 2.932, 8.081], [8.802, 3.104, 6.56], [9.899, 9.402, 9.466], [5.395, 8.51, 7.065], [6.852, 3.969, 8.986], [0.954, 4.318, 15.139], [4.6, 6.634, 9.741], [9.749, 0.4, 6.551], [2.838, 5.842, 6.206], [2.685, 2.78, 9.298], [8.211, 6.171, 10.683], [6.669, 5.912, 11.203], [6.639, 9.308, 7.8], [1.596, 1.596, 5.861], [1.089, 3.953, 13.597], [2.412, 4.269, 5.921], [5.804, 8.223, 11.681], [6.488, 1.72, 9.888], [9.667, 7.594, 5.557], [8.064, 9.692, 5.042], [3.27, 5.785, 9.318], [0.899, 9.18, 8.802], [7.376, 5.182, 8.052], [8.304, 6.06, 9.063], [10.263, 3.376, 12.841], [3.478, 4.19, 9.482], [4.613, 6.508, 22.147], [4.283, 8.258, 23.958], [3.134, 10.008, 23.532], [7.092, 4.758, 23.911], [5.923, 4.841, 20.253], [9.536, 8.261, 23.955], [7.134, 10.012, 21.952], [1.211, 4.761, 20.158], [0.47, 1.258, 22.425], [9.464, 8.525, 16.412], [5.727, 4.758, 22.433], [8.564, 8.188, 20.048], [3.137, 3.008, 23.529], [1.839, 4.764, 23.908], [6.268, 9.662, 18.183], [7.14, 6.502, 21.95], [8.724, 9.972, 18.394], [7.375, 10.011, 19.922], [4.61, 3.008, 22.139], [4.609, 10.011, 22.147], [9.862, 6.512, 22.142], [1.838, 1.258, 23.898], [9.535, 4.764, 23.958], [2.13, 9.999, 19.741], [3.554, 9.686, 18.108], [8.39, 6.509, 23.535], [5.725, 1.261, 22.436], [9.533, 1.254, 23.953], [8.389, 3.01, 23.54], [6.839, 8.206, 15.678], [1.885, 3.012, 21.945], [2.005, 2.857, 19.736], [5.043, 4.81, 18.378], [7.14, 3.009, 21.954], [3.211, 1.196, 19.8], [9.861, 3.012, 22.15], [0.705, 1.214, 20.263], [9.918, 1.25, 18.461], [9.855, 10.009, 22.137], [7.094, 8.258, 23.904], [7.199, 6.456, 16.52], [1.885, 10.006, 21.945], [1.889, 6.508, 21.945], [7.537, 3.05, 19.794], [7.557, 6.438, 19.911], [4.279, 1.263, 23.958], [4.711, 8.213, 18.832], [3.137, 6.508, 23.533], [3.618, 6.405, 18.524], [7.775, 9.869, 16.578], [1.973, 6.627, 19.78], [8.56, 4.755, 20.085], [3.525, 3.55, 18.556], [6.341, 0.575, 15.855], [0.476, 4.763, 22.431], [5.543, 5.259, 16.41], [1.842, 8.26, 23.902], [6.03, 1.168, 20.206], [3.245, 8.284, 20.21], [8.388, 10.008, 23.534], [7.091, 1.263, 23.913], [9.94, 8.218, 18.431], [5.978, 8.345, 20.384], [4.282, 4.754, 23.952], [0.474, 8.262, 22.427], [5.723, 8.26, 22.433], [0.862, 6.727, 18.085], [8.846, 2.96, 18.16], [6.24, 3.168, 18.228], [0.755, 9.97, 18.234], [8.645, 6.534, 18.06], [6.178, 6.705, 18.378], [4.931, 9.544, 14.684], [5.511, 3.935, 13.626], [4.834, 1.261, 18.122], [0.813, 10.167, 15.673], [10.204, 4.66, 17.342], [9.849, 7.092, 14.332], [9.273, 0.834, 16.398], [7.828, 2.66, 15.496], [8.843, 2.758, 10.516], [8.614, 5.454, 15.627], [0.936, 2.623, 18.07], [8.558, 1.28, 20.041], [3.065, 6.112, 15.752], [0.714, 8.233, 20.229]]}, "structure_after_r2SCAN": {"cell_angstrom": [10.5, 10.5, 29.0], "elements": "O Si Si O O Si Si O O Si O O O O O O Si Si O O O O O Si O O O O O Si O O Si Si Si O O O O O Si O Si O O Si O Si O O O O O O Si Si Si O Si O Si O O O O O Si Si Si O O O O O Hf O O O O O Hf O Hf O Hf O O O O Hf O O O O O Hf O Hf Hf O Hf O O Hf Hf O O O O Hf O O Hf O O Hf Hf O Hf Hf O Hf Hf O O O Hf O O O O Hf O Hf O O Hf Hf O O O O O O Tl Tl La Tl La Tl O Tl O O O O Tl O", "tags": "10001001011011011111001100001111101001110010110010011001110010110010011122221221212122121122222112222121121211221221121211111121211221122211111111111111111111", "positions_angstrom": [[9.192, 5.101, 11.398], [0.858, 0.258, 6.428], [0.683, 7.931, 6.081], [0.767, 7.976, 7.711], [4.223, 2.171, 11.654], [5.648, 7.048, 6.335], [1.409, 3.101, 6.494], [4.172, 6.231, 12.214], [6.904, 7.275, 5.283], [2.636, 1.794, 11.96], [10.528, 9.444, 11.958], [8.52, 2.298, 7.956], [3.92, 1.624, 9.162], [5.187, 0.005, 11.106], [2.857, 6.079, 7.8], [2.371, 0.175, 12.132], [2.532, 6.375, 12.01], [4.997, 1.446, 10.394], [8.825, 7.598, 11.062], [1.893, 9.029, 10.071], [10.346, 3.455, 6.235], [1.143, 9.414, 5.547], [2.245, 2.621, 13.28], [9.292, 9.133, 10.939], [4.306, 6.373, 5.679], [8.108, 4.556, 6.735], [7.948, 8.412, 7.368], [8.141, 2.042, 5.483], [7.922, 9.94, 11.35], [7.726, 2.642, 9.354], [7.653, 3.31, 12.781], [2.191, 6.166, 10.428], [5.346, 6.712, 11.181], [8.178, 8.204, 5.747], [6.411, 9.494, 10.918], [1.36, 10.481, 7.951], [1.685, 6.778, 5.553], [1.871, 2.333, 10.618], [6.473, 9.194, 9.35], [2.145, 7.925, 12.413], [8.206, 0.493, 6.037], [6.148, 6.028, 7.483], [8.948, 3.562, 11.942], [6.993, 0.261, 7.131], [1.803, 5.242, 12.88], [1.634, 9.292, 11.669], [1.627, 2.932, 8.081], [8.802, 3.104, 6.56], [9.904, 9.424, 9.462], [5.395, 8.51, 7.065], [6.852, 3.969, 8.986], [0.996, 4.164, 15.115], [4.642, 6.582, 9.721], [9.749, 0.4, 6.551], [2.838, 5.842, 6.206], [2.705, 2.744, 9.28], [8.264, 6.15, 10.652], [6.729, 5.883, 11.177], [6.639, 9.308, 7.8], [1.596, 1.596, 5.861], [1.166, 3.846, 13.564], [2.412, 4.269, 5.921], [5.84, 8.179, 11.661], [6.498, 1.699, 9.859], [9.667, 7.594, 5.557], [8.064, 9.692, 5.042], [3.299, 5.748, 9.309], [0.899, 9.18, 8.802], [7.376, 5.182, 8.052], [8.332, 6.051, 9.028], [10.356, 3.327, 12.75], [3.512, 4.149, 9.436], [4.658, 5.819, 22.017], [4.328, 7.569, 23.828], [3.18, 9.319, 23.402], [7.137, 4.069, 23.782], [5.972, 4.136, 20.101], [9.581, 7.572, 23.825], [7.18, 9.322, 21.822], [1.231, 4.083, 19.998], [0.516, 0.569, 22.296], [9.482, 7.862, 16.307], [5.773, 4.068, 22.304], [8.596, 7.522, 19.932], [3.183, 2.319, 23.4], [1.885, 4.074, 23.778], [6.288, 8.948, 18.06], [7.186, 5.813, 21.82], [8.734, 9.316, 18.267], [7.396, 9.34, 19.799], [4.656, 2.319, 22.009], [4.654, 9.322, 22.018], [9.907, 5.823, 22.012], [1.884, 0.569, 23.768], [9.58, 4.074, 23.828], [2.155, 9.314, 19.61], [3.556, 8.958, 17.975], [8.436, 5.82, 23.405], [5.771, 0.571, 22.307], [9.578, 0.565, 23.824], [8.434, 2.32, 23.41], [6.909, 7.535, 15.49], [1.93, 2.323, 21.816], [2.036, 2.173, 19.598], [5.068, 4.106, 18.21], [7.186, 2.32, 21.824], [3.229, 0.503, 19.658], [9.906, 2.323, 22.02], [0.733, 0.531, 20.122], [9.931, 0.581, 18.348], [9.9, 9.319, 22.007], [7.139, 7.569, 23.774], [7.219, 5.811, 16.421], [1.93, 9.316, 21.815], [1.935, 5.819, 21.816], [7.539, 2.367, 19.659], [7.586, 5.759, 19.79], [4.325, 0.574, 23.828], [4.737, 7.515, 18.734], [3.182, 5.818, 23.403], [3.646, 5.698, 18.453], [7.768, 9.214, 16.451], [2.007, 5.95, 19.678], [8.601, 4.069, 19.896], [3.552, 2.85, 18.418], [6.287, -0.095, 15.81], [0.521, 4.073, 22.301], [5.608, 4.595, 16.283], [1.887, 7.571, 23.772], [6.064, 0.485, 20.067], [3.28, 7.604, 20.112], [8.434, 9.319, 23.404], [7.137, 0.574, 23.783], [9.96, 7.576, 18.33], [6.018, 7.654, 20.26], [4.327, 4.065, 23.823], [0.52, 7.573, 22.297], [5.769, 7.57, 22.304], [0.933, 6.104, 17.931], [8.828, 2.253, 18.002], [6.252, 2.463, 18.069], [0.769, 9.301, 18.097], [8.678, 5.898, 17.951], [6.196, 6.019, 18.264], [4.898, 8.855, 14.642], [5.531, 3.87, 13.671], [4.852, 0.557, 17.982], [0.762, 9.536, 15.536], [10.182, 4.015, 17.321], [9.668, 6.516, 14.248], [9.254, 0.159, 16.235], [7.732, 2.035, 15.396], [8.851, 2.731, 10.5], [8.592, 4.743, 15.567], [0.938, 1.956, 17.943], [8.59, 0.61, 19.928], [2.611, 6.076, 15.963], [0.744, 7.551, 20.098]]}, "run_times": ["melt and quench of 2 cells with the learned potential PET-MAD, 64 runs (158 atoms): 2,806 to 4,915 s each on 4 vCPUs (AMD EPYC, Intel Xeon).", "r²SCAN relaxation, 125 runs (158 atoms): 82 to 870 s each on 16 vCPUs (AMD EPYC, Intel Xeon).", "HSE06 single point, 4 runs (158 atoms): 416 to 994 s each on 16 vCPUs (AMD EPYC, Intel Xeon)."]}